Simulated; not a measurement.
{"formula": "BaBiVO5", "space_group": "P-1", "property": "band gap under pressure", "method": {"name": "r²SCAN, from cells of slightly less and more volume with the shape and atoms relaxed, at 0 K", "program": "dft", "known_error": "In our tests of r²SCAN on nine mostly stiff crystals without moments, the gap's dE/d ln V was on average 1.0 eV from the measured one and its dE/dP 7 meV per GPa, though a soft crystal's error per GPa can be many times that."}, "notes": ["The slopes leave out spin–orbit coupling, which can change them.", "The remaining notes are on the crystal's structure and ground state.", "With spin–orbit coupling a gap in r²SCAN is usually too narrow, so it needn't be nearer the real one than the gap without."], "caution": "Some of these results are doubtful; see the notes after them.", "values": {"gap_slope_with_pressure_meV_per_GPa": -14.7, "gap_slope_with_log_volume_eV": 0.43, "least_direct_gap_slope_with_log_volume_eV": 1.36, "hydrostatic_bulk_modulus_GPa": 29.5}, "structure": {"cell": {"a": 6.182, "b": 7.26, "c": 7.247, "alpha": 106.83, "beta": 101.57, "gamma": 109.85}, "sites": [["Ba", "2i", 0.1899, 0.3349, 0.1258], ["Bi", "2i", 0.3939, 0.9572, 0.7473], ["V", "2i", 0.1756, 0.3571, 0.652], ["O", "2i", 0.0369, 0.1827, 0.4018], ["O", "2i", 0.0339, 0.6413, 0.2328], ["O", "2i", 0.2737, 0.9685, 0.9989], ["O", "2i", 0.3432, 0.6066, 0.6607], ["O", "2i", 0.3814, 0.2949, 0.7927]], "relaxed_in": "r²SCAN", "starting_structure": "a guess, made by putting other elements into another crystal's structure, and relaxing or resizing it with learned potentials"}, "ground_state": {"method": "r²SCAN", "program": "dft", "energy_above_hull_meV_per_atom": 0, "band_gap_eV": 3.29, "band_gap_with_spin_orbit_eV": 3.18, "magnetic_order": "none"}, "notes_on_the_results": {"notes": ["With 2% less and more volume (steps of 0.02 in ln V), and the shape and atoms relaxed, the pressure changes by +0.60 and −0.58 GPa, which is a bulk modulus of 29.5 GPa. Each 1% of volume changes a by 0.39%, b by 0.19% and c by 0.38%, and the angles too.", "The r²SCAN gap changes by −6 meV when squeezed and by +11 meV when stretched, so dE/d ln V is 0.43 eV and dE/dP is −14.7 meV per GPa. The two sides differ, so that slope is rough.", "The least direct gap changes by −27 meV when squeezed and by +28 meV when stretched, so its dE/d ln V is 1.36 eV and its dE/dP is −46.2 meV per GPa.", "A slope of under 1 eV in the volume is within the method's error, so even its sign is unsure.", "The remaining notes are on the crystal's structure and ground state.", "Without spin–orbit coupling, a wide gap in r²SCAN of an oxide of Bi is typically within about 10% of the measured edge of absorption."]}, "run_times": {"this_property": ["r²SCAN relaxation in a fixed cell, 11 runs (16 atoms, 150 k-points): from 19 s (2 steps) to 71 s (7 steps) on 16 vCPUs (AMD EPYC), summing to 7.6 min.", "r²SCAN single point with band energies, 3 runs (16 atoms, 36 k-points, bands at 71 k-points): 9 to 12 s each on 16 vCPUs (AMD EPYC), summing to 32 s.", "Together these used 2.2 vCPU-hours."]}}